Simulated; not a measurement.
{"formula": "Rb3Er3PuS8", "space_group": "R-3m", "property": "relaxed structure and formation energy", "method": {"name": "r²SCAN+rVV10", "program": "our DFT code", "known_error": "On compounds of Pa to Cm in our tests, with or without rVV10, it missed over 50 measured formation enthalpies by 0.07 to 0.08 eV per atom and 147 volumes by 2.2% on average."}, "notes": ["A learned potential took the relaxation's first steps, and DFT finished it. No distortion of lower symmetry was looked for, except any that an order of spins or orbitals brings, so the crystal may be unstable against one.", "The hull is built from a list of measured and predicted phases of these elements, in the same method. Most of those were relaxed by a learned potential and then loosely by DFT, which in a few left the potential's cell as it was.", "The density takes Pu's mass number as 244.", "A label such as S1 counts that element's sites, in the structure's order.", "Our list of phases has no other structure of this formula, so none was compared.", "Er is calculated as trivalent, with its 4f electrons held in the core, so their moment and levels are left out. Its PAW file is pslibrary's, regenerated with an added f projector that was set by agreement with VASP.", "Holding 4f in the core leaves false steps in formation energy from one lanthanide to the next. The energy above the hull mostly cancels these steps. A frozen 4f shell overstates the lanthanides' contraction. In our r²SCAN tests against measured cells, insulators' volumes were typically 2% too large with Pr or Nd and 1 to 2% too small with Dy to Tm, against 0.5% too large with Y, La or Lu.", "A partly filled 5f shell has several states in r²SCAN, and a calculation can end in one that is up to 0.1 eV per atom above the lowest, with another gap and another ranking of the magnetic orders.", "The moments on plutonium are the spins alone, without the orbital moment, which opposes the spin and is usually as large or larger. The real moments on plutonium, and their order, may be quite different, or they may vanish.", "Plutonium has no stable isotope, so this crystal is radioactive.", "r²SCAN+rVV10 can choose the wrong magnetic order, or give one to a crystal that really has none."], "caution": "Some of these results are doubtful; see the notes after them.", "values": {"formation_energy_eV_per_atom": -2.099, "energy_above_hull_meV_per_atom": 15, "band_gap_eV": 0.83, "gap_is_direct": false, "least_direct_gap_eV": 0.96, "density_g_per_cm3": 4.96, "volume_Å3_per_atom": 28.08, "magnetic_order_without_4f_moments": "ferromagnetic", "kind_of_order_is_decided_in_this_method": false, "net_moment_without_4f_moments_μB_per_formula_unit": 4.0, "dimensions_of_bonding": 3, "is_polar": false, "nearest_neighbours_Å": {"Pu–S": 2.7, "Er–S": 2.72, "Rb–S": 3.31}, "neighbours": {"Rb": "6 S (2 at 3.31 and 4 at 3.32 Å)", "Er": "6 S at 2.72 Å [ErS₆ octahedron, angles 85 to 95°]", "Pu": "6 S at 2.70 Å [PuS₆ octahedron, angles 86 to 94°]", "S1": "3 Er at 2.72 Å and 3 Rb at 3.31 Å", "S2": "1 Pu at 2.70 Å, 2 Er at 2.72 Å and 2 Rb at 3.32 Å"}, "shortest_distances_of_other_pairs_Å": {"Rb–Rb": 3.97, "Er–Er": 3.97, "Er–Pu": 3.97}, "lowest_mixture_of_other_formulas": [{"formula": "RbErS2", "space_group": "R-3m", "share_of_atoms": 0.728, "formation_energy_eV_per_atom": -2.182, "structure_is_from": "the Materials Project"}, {"formula": "Pu3S5", "space_group": "Pnma", "share_of_atoms": 0.123, "formation_energy_eV_per_atom": -2.043, "structure_is_by_analogy": true}, {"formula": "RbPu2S6", "space_group": "Immm", "share_of_atoms": 0.092, "formation_energy_eV_per_atom": -1.566, "structure_is_by_analogy": true}, {"formula": "Rb3Er7S12", "space_group": "Pmn2_1", "share_of_atoms": 0.056, "formation_energy_eV_per_atom": -2.299, "structure_is_from": "the Materials Project"}], "energy_above_that_mixture_meV_per_atom": 15}, "structure": {"cell": {"a": 7.945, "c": 23.112}, "sites": [["Rb", "9d", 0.5, 0, 0.5], ["Er", "9e", 0.5, 0, 0], ["Pu", "3a", 0, 0, 0], ["S", "6c", 0, 0, 0.2699], ["S", "18h", 0.1658, 0.8342, 0.0627]], "relaxed_in": "r²SCAN+rVV10", "before_relaxation": {"source": "a calculated one from the Alexandria database", "space_group": "R-3m", "cell": {"a": 8.024, "c": 23.422}, "sites": [["Rb", "9d", 0.5, 0, 0.5], ["Er", "9e", 0.5, 0, 0], ["Pu", "3a", 0, 0, 0], ["S", "6c", 0, 0, 0.2705], ["S", "18h", 0.1648, 0.8352, 0.0617]]}}, "notes_on_the_results": {"notes": ["Through its 6 S, Er shares edges with 4 Er and 2 Pu. Through its 6 S, Pu shares edges with 6 Er. That count leaves out Rb.", "The formation energy is relative to bcc Rb, hcp Er (taken without spin, though weak 5d moments would lower that metal by about 20 meV per atom in r²SCAN with 4f frozen), distorted δ-Pu (not its usual form, antiferromagnetic in r²SCAN+rVV10, unlike the real metal) and orthorhombic S₈.", "The magnetic order is undecided, since the lowest states are too close to rank with confidence.", "The gap depends on the order: in r²SCAN+rVV10 and on the same k-points, another state, with opposed spins and no net moment, has a gap that is 0.15 eV wider.", "The band gap is indirect, from Γ to the zone-boundary point k = (0, 0.5, 1). Both edges of the gap belong to the majority spin. The least direct gap within one spin lies at the zone-boundary point k = (0, 0.5, 1). r²SCAN puts the filled 5f levels of plutonium too high and the empty ones too low, so the real gap may be much wider than r²SCAN's. Here k is in the reciprocal axes of the conventional cell.", "A further run with spin–orbit coupling gave no result, since in it the electrons did not reach self-consistency."]}, "run_times": {"relaxation_and_ground_state": ["The learned potential PET-OMat, first guess at the structure, which DFT may not use (15 atoms): 11 s on 4 vCPUs (AMD EPYC).", "Our DFT code, r²SCAN+rVV10 single point (15 atoms, 25 k-points, spin-polarised): 2.1 min on 4 vCPUs (Intel Xeon).", "Our DFT code, r²SCAN+rVV10 single point, 10 runs (spin-polarised): from 21 s (15 atoms, 4×4×4 k-mesh, light settings) to 3.0 min (30 atoms, 64 k-points) on 16 vCPUs (Intel Xeon), summing to 16 min.", "Our DFT code, r²SCAN+rVV10 relaxation, 2 runs (spin-polarised, 5 steps): 2.1 min (15 atoms, 4×4×4 k-mesh) and 7.8 min (30 atoms, 30 k-points) on 16 vCPUs (Intel Xeon).", "Our DFT code, r²SCAN+rVV10 single point with band energies, 2 runs (15 atoms, 100 k-points, spin-polarised): 99 s (bands at 10 k-points) and 1.8 min (bands at 87 k-points) on 16 vCPUs (Intel Xeon)."]}}